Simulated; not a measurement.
{"what": "the Si 2p and O 1s XPS lines at a defect", "defect": "a dangling bond on Si, backed by three Si (a centre of the Pb family)", "place": "1.0 Å into the Si from interface 1, Si(001) under SiO₂", "stack": "SiO₂ on Si(001)", "series": ["XPS lines: the dangling bonds of one stack, in a stack of SiO₂ on Si(001)"], "model": "The clean cell has 258 atoms and is 12.2 × 12.2 Å in the plane. It repeats 18 Å of Si and 12 Å of amorphous SiO₂, with no vacuum. In the plane the Si has r²SCAN's lattice constant (a = 5.444 Å). The film is one small, fully bonded network of about 2.3 g/cm³, which stands in for the glass. The channel's atoms with one, two and three bonds to O number 2, 6 and 2 at interface 1, and 4, 5 and 2 at interface 2. The cell is one of 48 networks that were annealed by switching bonds under a model of springs, with six H atoms on chosen sorts of site. The learned potential PET-MAD relaxed the lowest, and r²SCAN chose among eight for a low energy, a clean gap, a small field in the channel and a usual density. The cell was aged until 47 anneals and pushes with PET-MAD proposed nothing that r²SCAN put 0.01 eV lower. r²SCAN then relaxed its atoms and its period. A real interface has many local structures, and this is only one.", "method": "XPS binding energies by ΔSCF in VASP 6.6.1, with plane waves to 420 eV and PAW potentials, in the screened hybrid HSE06, the meta-GGA r²SCAN and the GGA PBEsol, each self-consistent. A binding energy is the total energy with one core electron taken from one atom, less the ground state's, with the atoms held. The valence electrons relax about the hole. The hole is spherical and has no spin, and the other core electrons are frozen, so there are no multiplets, spin–orbit splittings, satellites or widths. The structures were relaxed beforehand in our DFT code's HSE06. The runs have the one k-point (¼, ¼, ¼). The electron leaves the cell, and the hole's periodic images are removed by this study's own solution of Komsa and Pasquarello's model, with the layers' calculated optical permittivities. That leaves a lone hole at its nearest interface, with the thick layer on each side going on for ever, and with any layer of under 8.5 Å between them as it is. No layer has free carriers. The defect has the lowest form that a search found near its site, from starts that were built by rule or proposed by learned potentials. It's named as it was built, and its bonds show what it became. Only a few of the added and near atoms have a hole. Most near ones were picked for a bond to an added atom or for the largest change of their potential in our DFT code, so they aren't typical. Each charge has the spin that a search for lower electronic states found in our DFT code, and keeps it with the hole. Of the charges that stayed at the defect, those given are up to three that HSE06 has lowest as the Fermi level crosses the gap of Si, with the one at its top, and the neutral one of a bare O vacancy. None under −4 was tried, and those over +4 only for some impurities and added protons. The defect's own images are removed by that model too, with static permittivities, and its cell is lined up with the clean stack at the far atoms. The PAW files are H, O and Si_GW. VASP's warning from BRMIX comes once, as a charged cell's run starts from neutral atoms' densities, and is harmless there. Where mixing didn't settle, a run went on by direct minimisation, and any error from FEXCP is that first try's.", "known_errors": "Against measurements, this study's HSE06 values (r²SCAN's at metals) were off on average by 0.32 eV (28.4%) in 55 shifts of atoms at interfaces or defects (with the right sign in 50 of the 51 of 0.3 eV or more), 0.33 eV (12.1%) in 16 shifts between layers (with the right sign in 16 of the 16 of 0.3 eV or more) and 0.42 eV (42% of a typical shift of 1 eV) in 38 lines counted from another element's or from a metal's Fermi level. Our marks are 25% with nine right signs in ten for each of the first two groups, and 0.5 eV for the third. By those, the first misses. Without GeO₂'s values, whose miss led us to change Ge's PAW file, the first group was 0.29 eV (26.6%) off, and the first misses. 49 more measured values have no calculated one. A measured peak's assignment to a bonding is itself often inferred, and some were measured on another shell, as Ga's and Ge's 3d. Of the shifts in the first two groups, Si's 36 were 0.20 eV (10.8%) off; O's 12 were 0.50 eV (32.1%) off. As a test of the frozen core, HSE06's shifts between gas molecules were set against all-electron ΔSCF in PySCF: Si 2p was, on average over 5 shifts, 0.26 eV (12%) too large; O 1s was, on average over 15 shifts, 0.02 eV (1%) off. In r²SCAN, a cell of twice the area moved six shifts in three clean stacks by up to 0.04 eV (4% of a shift of 1 eV), and a 4 × 4 mesh of k-points by up to 0.01. A shift between two layers includes this model's interface dipole. Its error can only be judged from the band offsets, which have the functional's own error too. In our DFT code's HSE06 its barrier for holes from Si into amorphous SiO₂, as a mean over its interfaces, is 0.74 eV (17%) under the median of 4 laboratories' measurements. Over this study's defects the size checks average 0.02, 0.03 and 0.07 eV at charges 0, ±1 and ±2 (about 9, 3 and 6% of the initial-state changes), though far-reaching forms have none. At ±3 and ±4, where few have one, the correction for the defect's images averages 0.4 eV (25%). No higher charge has one, so those are the least sure. ", "notes": ["An unpaired electron splits the lines of the atoms that it lies on, and the values are of the mean.", "No value is given where it wasn't run, as r²SCAN's hole had drawn electrons into an empty level. That is so in HSE06 for Si125 in charge 0.", "No value is given where the hole pulls an empty level under the filled ones, and draws electrons into it, which sudden photoemission need not do. That is so in r²SCAN and PBEsol for Si125 in charge 0.", "No value is given where the far atoms' levels don't move as a lone hole would move them, so that its images can't be removed. That is so in PBEsol for O183 in charge 0."], "conventions": "A shift is positive where the binding energy is higher, and counts from a layer's mean line in the clean stack: Si 2p from that of the Si and O 1s from that of the amorphous SiO₂. A mean line is that of the layer's regular inner atoms, with their mean initial state and the mean screening of up to three of them. A shift's initial-state part is that of the core's Kohn–Sham level in the ground state, and its final-state part is the rest, which comes from how the hole is screened. Each binding energy is calculated as a difference from the same line in a gas, and put on an absolute scale by the measured Si 2p at 107.3 eV in SiH₄ (as given in Ozaki, arXiv:1607.05544, 2016) and O 1s at 539.9 eV in H₂O (as given in Huang, J. Chem. Theory Comput., 20, 7990, 2024). A shift uses no measured value. The valence edge of Si is its bulk's, at the layer's middle in the clean stack, in each functional's own bands, and a crystal's includes spin–orbit coupling. Its distance from this cell's last filled level is our DFT code's, with r²SCAN's for PBEsol. A measurement from the Fermi level is higher by that level's height over the edge. An IAO charge is an atom's charge in our DFT code's intrinsic atomic orbitals, in HSE06, without the hole. Atoms keep their numbers in the clean stack. A depth counts from the plane that divides two layers, which an interface's own atoms can lie on either side of. Both interfaces are Si(001) under SiO₂. Added atoms follow the last. A change is an atom's binding energy with the defect, less its own in the clean stack. Places in Å count from the defect's centre, with z across the layers. A size check is what a cell of twice the area, relaxed again, would add to a line's initial-state part, going by the potential at that atom in our DFT code's HSE06. The values don't include it.", "mean_lines_of_the_clean_stack": [{"line": "Si 2p", "layer": "Si", "inner_atoms": 90, "of_which_a_hole_counts_in_the_mean": 1, "shift_eV": "the zero", "Si 2p binding energy from the valence edge of Si, eV": {"HSE06": 99.15, "r²SCAN": 99.29, "PBEsol": 99.62}, "standard_deviation_of_their_initial_state_shifts_in_PBEsol_eV": 0.07, "slope_of_the_layer's_initial_state_shifts_along_z_in_PBEsol_eV_per_nm": 0.03, "part of the line that is screening by the other layers, in the continuum model, eV": 0.02}, {"line": "Si 2p", "layer": "amorphous SiO₂", "inner_atoms": 23, "of_which_a_hole_counts_in_the_mean": 3, "shift_eV": {"HSE06": 4.09, "r²SCAN": 4.21, "PBEsol": 3.82}, "Si 2p binding energy from the valence edge of Si, eV": {"HSE06": 103.24, "r²SCAN": 103.5, "PBEsol": 103.43}, "standard_deviation_of_their_initial_state_shifts_in_PBEsol_eV": 0.13, "slope_of_the_layer's_initial_state_shifts_along_z_in_PBEsol_eV_per_nm": 0.11, "part of the line that is screening by the other layers, in the continuum model, eV": -0.22}, {"line": "O 1s", "layer": "amorphous SiO₂", "inner_atoms": 42, "of_which_a_hole_counts_in_the_mean": 3, "shift_eV": "the zero", "O 1s binding energy from the valence edge of Si, eV": {"HSE06": 532.3, "r²SCAN": 532.63, "PBEsol": 532.79}, "standard_deviation_of_their_initial_state_shifts_in_PBEsol_eV": 0.1, "slope_of_the_layer's_initial_state_shifts_along_z_in_PBEsol_eV_per_nm": 0.11, "part of the line that is screening by the other layers, in the continuum model, eV": -0.22}], "the_same_atoms_in_the_clean_stack": [{"atom": "Si125", "place": "0.9 Å into the Si from interface 1", "bonds_angstrom": {"H132": 1.493, "Si115": 2.337, "Si131": 2.385, "Si114": 2.388}, "iao_charge": 0.0, "Si 2p shift, eV": {"HSE06": 0.36, "r²SCAN": 0.37, "PBEsol": 0.29}, "parts_of_PBEsol's_shift_eV": {"initial_state": -0.03, "final_state": 0.32}}, {"atom": "O183", "place": "0.2 Å into the amorphous SiO₂ from interface 1", "bonds_angstrom": {"Si131": 1.628, "Si122": 1.649}, "bond_angles_degrees": [138], "iao_charge": -0.89, "O 1s shift, eV": {"HSE06": -0.92, "r²SCAN": -0.93, "PBEsol": -0.92}, "parts_of_PBEsol's_shift_eV": {"initial_state": 0.25, "final_state": -1.17}}], "with_the_defect": [{"charge": "0", "net_spin_moment_mu_B": 1, "hirshfeld_spins_in_dft's_HSE06": {"Si125": 0.62}, "Fermi levels at which our DFT code's HSE06 has it lowest of the charges that stayed at the defect, in eV over the valence edge of Si where that layer comes nearest, in a gap of 1.13 eV": [0.0, 0.77], "place": "1.0 Å into the Si from interface 1", "atoms_with_a_hole": [{"atom": "Si125", "which": "0.0 Å from the defect's centre", "place": "1.0 Å into the Si from interface 1", "bonds_angstrom": {"Si115": 2.312, "Si114": 2.363, "Si131": 2.377}, "bond_angles_degrees": [105, 110, 127], "iao_charge": -0.12, "size_check_eV": 0.0}, {"atom": "O183", "which": "3.3 Å from the defect's centre", "place": "0.2 Å into the amorphous SiO₂ from interface 1", "bonds_angstrom": {"Si131": 1.63, "Si122": 1.652}, "bond_angles_degrees": [135], "iao_charge": -0.89, "O 1s shift, eV": {"HSE06": -1.02, "r²SCAN": -1.03}, "change_eV": {"HSE06": -0.1, "r²SCAN": -0.1}, "size_check_eV": 0.0}], "near_atoms_angstrom": {"Si125": [0.0, 0.0, 0.0], "Si115": [1.71, 0.51, -1.47], "Si114": [-1.78, -0.77, -1.36], "Si131": [-0.12, 1.66, 1.7], "O183": [-1.2, 2.8, 1.23], "O231": [1.28, 2.41, 2.0], "O251": [-0.54, 1.06, 3.17], "Si105": [1.11, 2.33, -2.8], "Si126": [3.68, 0.94, -0.31], "Si106": [2.31, -1.43, -2.67], "Si121": [-3.59, -1.34, -0.02], "Si102": [-2.54, 1.04, -2.71], "O189": [-3.87, 0.11, 0.66], "Si104": [-1.22, -2.65, -2.67], "Si122": [-1.43, 3.7, -0.13], "O202": [4.03, -0.58, 0.16], "O196": [-3.22, -2.32, 1.23]}, "PBEsol's initial-state changes of the near atoms' lines, with no hole, eV": {"Si125 2p": 0.19, "Si115 2p": 0.02, "Si114 2p": 0.03, "Si131 2p": 0.04, "O183 1s": 0.0, "O231 1s": 0.02, "O251 1s": -0.01, "Si105 2p": 0.02, "Si126 2p": 0.01, "Si106 2p": -0.01, "Si121 2p": 0.0, "Si102 2p": 0.01, "O189 1s": 0.0, "Si104 2p": 0.0, "Si122 2p": 0.0, "O202 1s": -0.01, "O196 1s": -0.01}}, {"charge": "−1", "net_spin_moment_mu_B": 0, "Fermi levels at which our DFT code's HSE06 has it lowest of the charges that stayed at the defect, in eV over the valence edge of Si where that layer comes nearest, in a gap of 1.13 eV": [0.77, 1.13], "place": "0.8 Å into the Si from interface 1", "atoms_with_a_hole": [{"atom": "Si125", "which": "0.0 Å from the defect's centre", "place": "0.8 Å into the Si from interface 1", "bonds_angstrom": {"Si115": 2.337, "Si131": 2.39, "Si114": 2.391}, "bond_angles_degrees": [96, 100, 114], "iao_charge": -0.39, "Si 2p shift, eV": {"HSE06": -1.28, "r²SCAN": -1.25, "PBEsol": -1.1}, "parts_of_PBEsol's_shift_eV": {"initial_state": -1.15, "final_state": 0.05}, "change_eV": {"HSE06": -1.64, "r²SCAN": -1.62, "PBEsol": -1.4}, "parts_of_PBEsol's_change_eV": {"initial_state": -1.12, "final_state": -0.28}, "size_check_eV": 0.0}, {"atom": "O183", "which": "3.5 Å from the defect's centre", "place": "0.2 Å into the amorphous SiO₂ from interface 1", "bonds_angstrom": {"Si122": 1.641, "Si131": 1.647}, "bond_angles_degrees": [136], "iao_charge": -0.9, "O 1s shift, eV": {"HSE06": -1.69, "r²SCAN": -1.67, "PBEsol": -1.61}, "parts_of_PBEsol's_shift_eV": {"initial_state": -0.34, "final_state": -1.27}, "change_eV": {"HSE06": -0.77, "r²SCAN": -0.74, "PBEsol": -0.68}, "parts_of_PBEsol's_change_eV": {"initial_state": -0.58, "final_state": -0.1}, "size_check_eV": 0.0}], "near_atoms_angstrom": {"Si125": [0.0, 0.0, 0.0], "Si115": [1.46, 0.86, -1.61], "Si131": [-0.25, 1.93, 1.39], "Si114": [-1.82, -0.35, -1.51], "O251": [-0.7, 1.45, 2.93], "O231": [1.13, 2.74, 1.74], "O183": [-1.32, 3.1, 0.95], "Si106": [2.14, -1.02, -2.88], "Si126": [3.49, 1.31, -0.56], "Si121": [-3.7, -0.96, -0.28], "Si104": [-1.38, -2.24, -2.86], "O202": [3.91, -0.2, -0.08], "O207": [-1.24, -3.11, 2.07], "O180": [1.66, 0.46, 3.63], "O196": [-3.38, -1.96, 0.98], "O189": [-4.04, 0.47, 0.42], "Si105": [0.97, 2.66, -3.0]}, "PBEsol's initial-state changes of the near atoms' lines, with no hole, eV": {"Si125 2p": -1.12, "Si115 2p": -0.5, "Si131 2p": -0.63, "Si114 2p": -0.53, "O251 1s": -0.6, "O231 1s": -0.57, "O183 1s": -0.58, "Si106 2p": -0.38, "Si126 2p": -0.4, "Si121 2p": -0.37, "Si104 2p": -0.36, "O202 1s": -0.37, "O207 1s": -0.34, "O180 1s": -0.34, "O196 1s": -0.34, "O189 1s": -0.32, "Si105 2p": -0.41}}], "agreement_of_the_functionals_on_the_changes": {"margin": 0.1, "all methods": {"on_each_atom's_sign": {"agree": 2, "disagree": 0, "too_close_to_tell": 1}, "on_each_pair's_order": {"agree": 3, "disagree": 0}}, "r²SCAN against HSE06": {"on_each_atom's_sign": {"agree": 2, "disagree": 0, "too_close_to_tell": 1}, "on_each_pair's_order": {"agree": 3, "disagree": 0}, "mean_difference": 0.0167, "mean_absolute_difference_as_percent_of_the_mean_size": 2.0, "mean_absolute_difference_in_changes_between_atoms_as_percent_of_their_mean_size": 1.9}, "PBEsol against HSE06": {"on_each_atom's_sign": {"agree": 2, "disagree": 0}, "on_each_pair's_order": {"agree": 1, "disagree": 0}, "mean_difference": 0.165, "mean_absolute_difference_as_percent_of_the_mean_size": 13.7, "mean_absolute_difference_in_changes_between_atoms_as_percent_of_their_mean_size": 17.2}}, "median minutes for one hole on 32 CPUs, with each functional starting from the last one's orbitals": {"PBEsol": 4.7, "r²SCAN": 5.6, "HSE06": 21.2}, "run_times": ["single points of the ground state in VASP, in PBEsol, then r²SCAN, then HSE06, 3 runs (257 to 258 atoms): 2,171 to 3,232 s each on 32 vCPUs (Intel Xeon).", "single points with a core hole in VASP, in PBEsol, then r²SCAN, then HSE06, 12 runs (257 to 258 atoms): 1,548 to 3,892 s each on 32 vCPUs (AMD EPYC, Intel Xeon).", "single points with a core hole in VASP, in PBEsol, then r²SCAN (257 atoms): 859 s on 32 vCPUs (AMD EPYC)."]}